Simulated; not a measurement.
{"formula": "YBiOS2", "space_group": "P4/nmm", "property": "electric field gradients and quadrupole couplings", "method": {"name": "r²SCAN+rVV10", "program": "dft", "known_error": "In our tests on 74 crystals, 83 quadrupole couplings of various elements lay typically 10% from the measured ones, and within 25% four times in five, though small ones can be far off."}, "notes": ["The gradients are for atoms at rest. Vzz is the tensor's principal value of largest size. A coupling is the size of eQVzz/h, for the isotope's tabulated quadrupole moment Q (Stone, IAEA, INDC(NDS)-0833, 2021, and for Bi arXiv:2503.19488). A site's number counts its element's sites in the structure's order. The gradients are calculated with harder PAW data than usual, which can change the gradients at elements other than Bi by about a tenth.", "Spin–orbit coupling is left out, which can move the gradients at and beside Bi. In our tests it moved some heavy elements' by next to nothing, and Bi's in Bi₂Se₃ by over half.", "The remaining notes are on the crystal's structure and ground state.", "The ground state's two gaps alone don't show whether spin–orbit coupling has inverted the bands.", "Without spin–orbit coupling, the gap in r²SCAN+rVV10 of a compound of Pb, Bi or Po can be far wider than the real one, as it is in PbTe and Bi₂Te₃.", "With spin–orbit coupling a gap in r²SCAN+rVV10 is usually too narrow, unless the bands are inverted, so it needn't be nearer the real one than the gap without."], "values": {"sites": {"Y": {"Vzz_1e21_V_per_m2": 8.62, "asymmetry": 0.0}, "Bi": {"Vzz_1e21_V_per_m2": -49.0, "asymmetry": 0.0, "Vzz_axis": "along c (towards a neighbouring S)", "isotope": "209Bi", "quadrupole_coupling_size_MHz": 500, "highest_NQR_line_MHz": 83.4}, "O": {"Vzz_1e21_V_per_m2": 0.66, "asymmetry": 0.0, "isotope": "17O", "quadrupole_coupling_size_MHz": 0.408, "highest_NQR_line_MHz": 0.122}, "S1": {"Vzz_1e21_V_per_m2": -10.3, "asymmetry": 0.0, "isotope": "33S", "quadrupole_coupling_size_MHz": 17.3, "highest_NQR_line_MHz": 8.67}, "S2": {"Vzz_1e21_V_per_m2": 10.7, "asymmetry": 0.0, "isotope": "33S", "quadrupole_coupling_size_MHz": 17.9, "highest_NQR_line_MHz": 8.95}}}, "structure": {"origin_choice": 2, "cell": {"a": 3.903, "c": 13.933}, "sites": [["Y", "2c", 0.25, 0.25, 0.0796], ["Bi", "2c", 0.25, 0.25, 0.6363], ["O", "2a", 0.75, 0.25, 0], ["S", "2c", 0.25, 0.25, 0.3933], ["S", "2c", 0.25, 0.25, 0.8164]], "relaxed_in": "r²SCAN+rVV10", "starting_structure": "a calculated one from the Open Quantum Materials Database"}, "ground_state": {"method": "r²SCAN+rVV10", "program": "dft", "energy_above_hull_meV_per_atom": 56, "magnetic_order": "none"}, "notes_on_the_results": {"notes": ["By Löwdin's projections, Bi's p orbital along the axis of Vzz holds 0.81 electrons, and the two across it 0.71 each on average. These counts move charge from anions to cations, so they compare only between sites with like neighbours, and to about 0.03 electron. In our tests an imbalance of under 0.2 electron followed the gradient poorly."]}, "run_times": {"this_property": ["r²SCAN+rVV10 single point with electric field gradients (10 atoms, 196 k-points, 800 eV cutoff): 26 s on 4 vCPUs (AMD EPYC).", "r²SCAN+rVV10 single point (10 atoms, 196 k-points): 16 s on 4 vCPUs (AMD EPYC).", "Together these used 2.8 vCPU-minutes."]}}